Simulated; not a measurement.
{"formula": "Ag5Se2F2", "space_group": "C2/m", "property": "Bader charges", "method": {"name": "r²SCAN, with Bader's analysis of the density", "program": "our DFT code", "known_error": "In our tests on over 100 crystals, our DFT code's and VASP's mean charges of an element differed by 0.01 e in the median, and by about 0.3 e at most, in perchlorates, where our DFT code's match a calculation with all the electrons."}, "notes": ["Sites are numbered by element in the order of the structure's list, and are given only where an element's atoms differ by 0.05 e or more.", "A Bader charge is not an oxidation state: in a salt it's usually smaller, and in an alloy it also counts how the atoms share the space.", "Our own script averages the atoms' charges, and gives any maximum of the density on a bond between two like atoms of a non-metal or metalloid to those atoms.", "Electrons between the atoms, as in an electride, count as an atom's unless the density has a maximum there."], "values": {"mean_charges_e": {"Ag": 0.48, "Se": -0.43, "F": -0.76}, "charges_of_unlike_sites_e": {"Ag1": 0.27, "Ag2": 0.53, "Ag3": 0.52}, "mean_basin_volumes_Å3": {"Ag": 19.6, "Se": 24.2, "F": 12.8}}, "structure": {"cell": {"a": 9.51, "b": 5.331, "c": 7.561, "beta": 116.2}, "sites": [["Ag", "2a", 0, 0, 0], ["Ag", "4i", 0.117, 0, 0.421], ["Ag", "4i", 0.3498, 0, 0.2244], ["Se", "4i", 0.1722, 0, 0.8199], ["F", "4i", 0.3757, 0, 0.559]], "relaxed_in": "r²SCAN", "starting_structure": "a calculated one from the Alexandria database"}, "ground_state": {"method": "r²SCAN", "program": "our DFT code", "energy_above_hull_meV_per_atom": 9, "magnetic_order": "none"}, "run_times": {"this_property": ["Our DFT code, r²SCAN single point with Bader charges (9 atoms, 540 k-points): 12 s on 16 vCPUs (AMD EPYC)."]}}